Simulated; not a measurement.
{"formula": "MgCd4Se5", "space_group": "I-4", "property": "piezoelectric response", "method": {"name": "r²SCAN+rVV10, from the Berry phases and stresses of strained cells, the Born charges and the vibrations at Γ, at 0 K, with the response to a field in r²SCAN", "program": "dft", "known_error": "In our tests of r²SCAN on three crystals like wurtzite, d₃₃ was 2 to 20% from the measured one, and a soft crystal's coefficients, or those whose electrons' and atoms' parts largely cancel, can be much further off."}, "notes": ["The coefficients are the independent ones of one domain, in Voigt's notation, with x along a and y in the plane of a and b. e is for a held strain, and d for a free crystal.", "The remaining notes are on the crystal's structure and ground state.", "The gap in r²SCAN+rVV10 is typically 20 to 30% too narrow, by our tests."], "caution": "Some of these results are doubtful; see the notes after them.", "values": {"largest_longitudinal_e_C_per_m2": 0.26, "largest_longitudinal_d_pC_per_N": 5.9, "largest_shear_d_pC_per_N": 10.2, "size_of_hydrostatic_d_pC_per_N": 0.0, "largest_longitudinal_g_mV_m_per_N": 71.9, "largest_thickness_coupling_k2_percent": 1.0, "largest_shear_thickness_coupling_k2_percent": 2.8, "largest_clamped_film_e31f_C_per_m2": 0.25, "largest_harvesting_figure_GPa": 0.8, "e_C_per_m2": {"e14": 0.18, "e15": 0.13, "e31": 0.14, "e36": 0.18}, "d_pC_per_N": {"d14": 8.2, "d15": 6.0, "d31": 3.0, "d36": 8.3}, "elastic_constants_GPa": {"C11": 69.2, "C12": 42.8, "C13": 47.9, "C33": 64.3, "C44": 22.1, "C66": 17.1, "C16": 6.7}}, "structure": {"cell": {"a": 9.589, "c": 6.065}, "sites": [["Mg", "2a", 0, 0, 0], ["Cd", "8g", 0.1003, 0.2984, 0.5008], ["Se", "2c", 0, 0.5, 0.25], ["Se", "8g", 0.0973, 0.8044, 0.757]], "relaxed_in": "r²SCAN+rVV10", "starting_structure": "a calculated one, made by putting other elements into a structure from the Materials Project or the Crystallography Open Database and relaxing it with the learned potential PET-OMat"}, "ground_state": {"method": "r²SCAN+rVV10", "program": "dft", "energy_above_hull_meV_per_atom": 6, "magnetic_order": "none"}, "notes_on_the_results": {"notes": ["The longitudinal e is largest in size along (x, y, z) = (0.73, 0.37, 0.58), at +0.26 C/m². Of that, −0.68 comes from the electrons with the atoms held, and +0.94 from the atoms' shifts.", "A plate's most nearly longitudinal thickness vibration has a coupling k² of up to 1.0%, with the plate's normal along (x, y, z) = (0.73, 0.37, 0.58). Along it, the static permittivity with the cell held is 9.0, and the stiffness against stretching is 83 GPa. A shear thickness vibration's k² is up to 2.8%, with the normal along (x, y, z) = (0.22, 0.67, 0.71). Its motion is along (x, y, z) = (0.95, −0.31, 0.00), with an e of 0.23 C/m² in size and a stiffness at zero field of 22.1 GPa. The static permittivity along that normal is 9.0.", "In a film that its substrate holds in the plane, the transverse coefficient e₃₁,f, which is the charge on its faces for a stretch in the plane, is up to 0.25 C/m² in size, with the film's normal along (x, y, z) = (0.73, 0.37, 0.58). With that normal, e₃₁,f is −0.25 C/m² for any stretch in the plane. Of the −0.25, +0.66 comes from the electrons with the atoms held, and −0.91 from the atoms' shifts. The harvesting figure e₃₁,f²/ε is up to 0.8 GPa, with the normal along (x, y, z) = (0.73, 0.37, 0.58), where the film's relative permittivity is 9.1.", "In size, the largest longitudinal d is 5.9 pC/N, along (x, y, z) = (0.73, 0.37, 0.58). The largest voltage coefficient g of a plate with electrodes on its faces, which is d over the free crystal's permittivity, both along its normal, is 71.9 mV m/N, along (x, y, z) = (0.73, 0.37, 0.58). The largest shear coefficient of any cut is 10.2 pC/N in size, with the field along c, and the shear in the plane normal to the field. The crystal isn't polar, so an equal pressure on all sides gives no polarisation.", "The electrons' and the atoms' parts largely cancel, so e and the figures that follow from it are rough."]}, "run_times": {"this_property": ["r²SCAN+rVV10 finite-difference Γ-point phonons with their ground state (10 atoms, 96 k-points): 2.1 min on 16 vCPUs (AMD EPYC).", "r²SCAN DFPT permittivity and Born charges with their ground state (10 atoms, 96 k-points, 8×8×8 k-mesh for the density and further k-points of its own for the field's response): 1.8 min on 16 vCPUs (AMD EPYC).", "r²SCAN+rVV10 single point with Berry-phase polarisation (10 atoms, 6×6×6 k-mesh): 2.1 min on 4 vCPUs (AMD EPYC).", "r²SCAN+rVV10 single point with Berry-phase polarisation, 4 runs (10 atoms, 6×6×6 k-mesh): 73 s to 1.8 min each on 16 vCPUs (AMD EPYC), summing to 6.0 min.", "Together these used 2.8 vCPU-hours."]}}